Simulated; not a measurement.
{"formula": "C10H14O4", "space_group": "C2", "property": "orbital make-up of the electronic states", "method": {"name": "r²SCAN+rVV10, with Löwdin's projections of the states", "program": "our DFT code", "known_error": "In our tests on 61 crystals, our DFT code and VASP agreed within 0.05 eV on a centre and 1 point on a share nine times in ten, but another choice of orbitals often changes a share by 10 to 60% of itself, and typically moves a centre by 0.1 eV, or by 0.3 for an early metal's d and 0.7 for a metal's p."}, "notes": ["Our DFT code projects the states on free atoms' orbitals, made orthogonal by Löwdin's method, and our own script averages over energy, so counts and shares are approximate.", "A shell's centre is the mean energy of the middle 80% of its filled states, over all its element's atoms, and its marks are the means around their 10% and 90% points. Its count includes its share of the bonds, so a formally empty shell has one too.", "What a shell has below the lowest energy that is counted, as in the 2s bands of N, O and F, is left out, so its count can be short.", "Energies are from the valence-band top, and states are counted down to −12 eV. A shell may have gaps between its marks, so its centre is a mean and needn't be a level. Weight in a distant band can pull a mark far out, and the centre too.", "The shares of the highest filled and the lowest empty state are means over any states that are degenerate with them. Those within 0.3 eV can differ, since a flatter band nearby can outweigh that state.", "The rest of the states lies in shells that aren't named, such as most elements' outer s, or in no orbital, as between the atoms.", "The remaining notes are on the crystal's structure and ground state.", "In a crystal of molecules, the gap in r²SCAN+rVV10 was typically 35 to 45% narrower than by G₀W₀ in our tests."], "structure": {"cell": {"a": 10.268, "b": 5.731, "c": 14.888, "beta": 93.41}, "sites": [["C", "4c", -0.0017, 0, 0.2449], ["C", "4c", 0.0061, 0.0003, 0.6518], ["C", "4c", 0.0114, 0.7425, 0.3761], ["C", "4c", 0.0306, 0.7461, 0.7792], ["C", "4c", 0.0877, 0.2025, 0.9021], ["C", "4c", 0.1115, 0.136, 0.8043], ["C", "4c", 0.1106, 0.1206, 0.3973], ["C", "4c", 0.1646, 0.0198, 0.9574], ["C", "4c", 0.2096, 0.9241, 0.4056], ["C", "4c", 0.2245, 0.9576, 0.8147], ["H", "4c", 0.0157, 0.2069, 0.0853], ["H", "4c", 0.0159, 0.6765, 0.1621], ["H", "4c", 0.0618, 0.672, 0.5814], ["H", "4c", 0.0948, 0.0521, 0.2249], ["H", "4c", 0.0996, 0.0677, 0.6318], ["H", "4c", 0.0861, 0.1773, 0.4643], ["H", "4c", 0.1079, 0.8596, 0.9665], ["H", "4c", 0.1279, 0.3753, 0.9172], ["H", "4c", 0.1383, 0.289, 0.7663], ["H", "4c", 0.1445, 0.2722, 0.3612], ["H", "4c", 0.2026, 0.0818, 0.0229], ["H", "4c", 0.1936, 0.483, 0.2275], ["H", "4c", 0.2182, 0.4446, 0.5385], ["H", "4c", 0.2412, 0.4011, 0.6573], ["O", "4c", 0.0101, 0.6081, 0.2946], ["O", "4c", 0.1329, 0.7208, 0.4238], ["O", "4c", 0.1696, 0.7331, 0.794], ["O", "4c", 0.2262, 0.4686, 0.0954]], "relaxed_in": "r²SCAN+rVV10", "starting_structure": "a measured one from the Crystallography Open Database"}, "values": {"filled_shells": {"C 2p": {"electrons_per_atom": 2.7, "centre_eV": -4.45, "lower_mark_eV": -8.5, "upper_mark_eV": -1.5}, "H 1s": {"electrons_per_atom": 0.7, "centre_eV": -4.61, "lower_mark_eV": -9.0, "upper_mark_eV": -1.2}, "O 2p": {"electrons_per_atom": 4.4, "centre_eV": -3.05, "lower_mark_eV": -7.8, "upper_mark_eV": -0.4}}, "shares_within_0.3_eV_of_the_valence_band_top_percent": {"O 2p": 78, "C 2p": 10, "H 1s": 10, "the rest": 2}, "shares_within_0.3_eV_of_the_conduction_band_bottom_percent": {"H 1s": 43, "C 2p": 21, "O 2p": 2, "the rest": 34}, "shares_of_the_highest_filled_state_percent": {"O 2p": 77, "C 2p": 11, "H 1s": 10, "the rest": 2}, "shares_of_the_lowest_empty_state_percent": {"H 1s": 47, "C 2p": 23, "O 2p": 1, "the rest": 28}}, "ground_state": {"method": "r²SCAN+rVV10", "program": "our DFT code", "energy_above_hull_meV_per_atom": 200, "magnetic_order": "none"}, "notes_on_the_results": {"notes": ["The remaining notes are on the crystal's structure and ground state.", "Its volume ends 7% smaller than in the measured structure from which it began. The calculation leaves out thermal and zero-point expansion.", "Another structure of this formula, in space group Pbcn, made of separate C₁₀H₁₄O₄ molecules whose atoms are bonded differently, lies 41 meV per atom below the crystal."]}, "run_times": {"this_property": ["Our DFT code, r²SCAN+rVV10 single point with density of states (56 atoms, 75 k-points, 484-point k-mesh for the density of states): 2.2 min on 16 vCPUs (AMD EPYC)."]}}